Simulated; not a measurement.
{"formula": "Co(PF6)2", "space_group": "P-1", "property": "electric field gradients and quadrupole couplings", "method": {"name": "r²SCAN+U+rVV10 (U = 2.3 eV on Co)", "program": "dft", "known_error": "In our tests on 74 crystals, none a known magnet or with a U, 83 quadrupole couplings lay typically 10% from the measured ones, but small ones can be far off, and in four salts with nearly degenerate d orbitals Fe's Mössbauer splittings were mostly 1.6 to 3 times too large."}, "notes": ["The gradients are for atoms at rest. Vzz is the tensor's principal value of largest size. A coupling is the size of eQVzz/h, for the isotope's tabulated quadrupole moment Q (Stone, IAEA, INDC(NDS)-0833, 2021). A site's number counts its element's sites in the structure's order.", "The gradients are those of the magnetic state, whose order, uneven filling of the orbitals or slight distortion can give a site a gradient or an asymmetry that the structure's symmetry forbids. Where it makes a site's atoms differ, the largest is given. An NQR line leaves out the hyperfine field of that order, which would split it.", "The remaining notes are on the crystal's structure and ground state.", "In our tests on five chlorides and bromides, the gap in r²SCAN with a U was up to 1.5 eV too narrow. We have tested no fluoride, whose gap may be several eV too narrow.", "r²SCAN+U+rVV10 can choose the wrong magnetic order, or give one to a crystal that really has none."], "caution": "The crystal's structure or ground state is in some doubt; see the notes after the results.", "values": {"sites": {"Co": {"Vzz_1e21_V_per_m2": 8.66, "asymmetry": 0.25, "Vzz_axis": "at 52° to its shortest bond (to F)", "isotope": "59Co", "quadrupole_coupling_size_MHz": 87.9, "highest_NQR_line_MHz": 18.7}, "P": {"Vzz_1e21_V_per_m2": 1.33, "asymmetry": 0.18}, "F1": {"Vzz_1e21_V_per_m2": 19.9, "asymmetry": 0.01}, "F2": {"Vzz_1e21_V_per_m2": 19.8, "asymmetry": 0.16}, "F3": {"Vzz_1e21_V_per_m2": 20.5, "asymmetry": 0.14}, "F4": {"Vzz_1e21_V_per_m2": 19.6, "asymmetry": 0.01}, "F5": {"Vzz_1e21_V_per_m2": 19.0, "asymmetry": 0.21}, "F6": {"Vzz_1e21_V_per_m2": 19.7, "asymmetry": 0.03}}}, "structure": {"cell": {"a": 4.726, "b": 5.056, "c": 8.152, "alpha": 74.55, "beta": 90.04, "gamma": 62.06}, "sites": [["Co", "1a", 0, 0, 0], ["P", "2i", 0.2572, 0.5054, 0.7397], ["F", "2i", 0.0053, 0.2832, 0.421], ["F", "2i", 0.0101, 0.7138, 0.8609], ["F", "2i", 0.083, 0.2781, 0.7941], ["F", "2i", 0.4234, 0.7155, 0.7155], ["F", "2i", 0.491, 0.7263, 0.0701], ["F", "2i", 0.501, 0.7253, 0.3517]], "relaxed_in": "r²SCAN+U+rVV10 (U = 2.3 eV on Co)", "starting_structure": "a guess, made by putting other elements into a known structure and scaling its cell"}, "ground_state": {"method": "r²SCAN+U+rVV10", "program": "dft", "energy_above_hull_meV_per_atom": 16, "magnetic_order": "antiferromagnetic", "kind_of_order_is_decided_in_this_method": false}, "notes_on_the_results": {"notes": ["By Löwdin's projections, Co's d orbitals hold 7.15 electrons, and dxy + dx²−y² − (dxz + dyz)/2 − dz² is +0.35, with z along the axis of Vzz. These counts move charge from anions to cations, so they compare only between sites with like neighbours, and to about 0.03 electron. A positive imbalance makes Vzz more positive, but uneven p orbitals, which aren't counted, often outweigh it.", "The remaining notes are on the crystal's structure and ground state.", "The magnetic order is undecided, since the lowest states are too close to rank with confidence.", "The electrons with a U may settle in several states, and this is the lowest that a search found in this cell."]}, "run_times": {"this_property": ["r²SCAN+U+rVV10 single point with electric field gradients (30 atoms, 128 k-points, spin-polarised): 2.5 min on 16 vCPUs (AMD EPYC).", "r²SCAN+U+rVV10 single point (30 atoms, 128 k-points, spin-polarised): 2.4 min on 16 vCPUs (AMD EPYC).", "Together these used 79 vCPU-minutes."]}}